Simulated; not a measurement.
{"formula": "C14H16CuN2O6", "space_group": "P-1", "property": "electric field gradients and quadrupole couplings", "method": {"name": "r²SCAN+rVV10", "program": "dft", "known_error": "In our tests on 74 crystals, none a known magnet or with a U, 83 quadrupole couplings lay typically 10% from the measured ones, but small ones can be far off, and in four salts with nearly degenerate d orbitals Fe's Mössbauer splittings were mostly 1.6 to 3 times too large."}, "notes": ["The gradients are for atoms at rest. Vzz is the tensor's principal value of largest size. A coupling is the size of eQVzz/h, for the isotope's tabulated quadrupole moment Q (Stone, IAEA, INDC(NDS)-0833, 2021). A site's number counts its element's sites in the structure's order.", "The gradients are those of the magnetic state, whose order, uneven filling of the orbitals or slight distortion can give a site a gradient or an asymmetry that the structure's symmetry forbids. Where it makes a site's atoms differ, the largest is given. An NQR line leaves out the hyperfine field of that order, which would split it.", "Our tests had no ²H, and no ¹⁴N in a molecule. Where water or a CH₃, NH₃ or NH₄ group turns, a measured coupling is an average, and can be far smaller.", "The remaining notes are on the crystal's structure and ground state.", "r²SCAN binds monovalent Cu in oxides too weakly against divalent Cu and the metal, by about 0.1 eV for each Cu atom in our test against measurement. So it makes Cu₂O unstable against CuO and Cu, though the real one is stable.", "Without a U, the gap in r²SCAN+rVV10 of a compound with moments on an open d shell can be several times too narrow.", "r²SCAN+rVV10 can choose the wrong magnetic order, or give one to a crystal that really has none."], "caution": "The crystal's structure or ground state is in some doubt; see the notes after the results.", "values": {"sites": {"N1": {"Vzz_1e21_V_per_m2": -5.82, "asymmetry": 0.16, "isotope": "14N", "quadrupole_coupling_size_MHz": 2.88, "highest_NQR_line_MHz": 2.28}, "N2": {"Vzz_1e21_V_per_m2": -5.81, "asymmetry": 0.17, "isotope": "14N", "quadrupole_coupling_size_MHz": 2.87, "highest_NQR_line_MHz": 2.27}, "H1": {"Vzz_1e21_V_per_m2": 2.77, "asymmetry": 0.1, "isotope": "2H", "quadrupole_coupling_size_MHz": 0.191, "highest_NQR_line_MHz": 0.148}, "H2": {"Vzz_1e21_V_per_m2": 2.83, "asymmetry": 0.03, "isotope": "2H", "quadrupole_coupling_size_MHz": 0.195, "highest_NQR_line_MHz": 0.148}, "H3": {"Vzz_1e21_V_per_m2": 2.21, "asymmetry": 0.22, "isotope": "2H", "quadrupole_coupling_size_MHz": 0.153, "highest_NQR_line_MHz": 0.123}, "H4": {"Vzz_1e21_V_per_m2": 2.85, "asymmetry": 0.02, "isotope": "2H", "quadrupole_coupling_size_MHz": 0.197, "highest_NQR_line_MHz": 0.149}, "H5": {"Vzz_1e21_V_per_m2": 2.75, "asymmetry": 0.1, "isotope": "2H", "quadrupole_coupling_size_MHz": 0.19, "highest_NQR_line_MHz": 0.147}, "H6": {"Vzz_1e21_V_per_m2": 2.78, "asymmetry": 0.1, "isotope": "2H", "quadrupole_coupling_size_MHz": 0.192, "highest_NQR_line_MHz": 0.149}, "H7": {"Vzz_1e21_V_per_m2": 2.75, "asymmetry": 0.01, "isotope": "2H", "quadrupole_coupling_size_MHz": 0.19, "highest_NQR_line_MHz": 0.143}, "H8": {"Vzz_1e21_V_per_m2": 2.85, "asymmetry": 0.06, "isotope": "2H", "quadrupole_coupling_size_MHz": 0.197, "highest_NQR_line_MHz": 0.15}, "H9": {"Vzz_1e21_V_per_m2": 2.87, "asymmetry": 0.05, "isotope": "2H", "quadrupole_coupling_size_MHz": 0.198, "highest_NQR_line_MHz": 0.151}, "H10": {"Vzz_1e21_V_per_m2": 2.79, "asymmetry": 0.1, "isotope": "2H", "quadrupole_coupling_size_MHz": 0.193, "highest_NQR_line_MHz": 0.149}, "H11": {"Vzz_1e21_V_per_m2": 2.18, "asymmetry": 0.23, "isotope": "2H", "quadrupole_coupling_size_MHz": 0.151, "highest_NQR_line_MHz": 0.122}, "H12": {"Vzz_1e21_V_per_m2": 2.84, "asymmetry": 0.06, "isotope": "2H", "quadrupole_coupling_size_MHz": 0.196, "highest_NQR_line_MHz": 0.15}, "H13": {"Vzz_1e21_V_per_m2": 2.7, "asymmetry": 0.02, "isotope": "2H", "quadrupole_coupling_size_MHz": 0.186, "highest_NQR_line_MHz": 0.141}, "H14": {"Vzz_1e21_V_per_m2": 2.89, "asymmetry": 0.07, "isotope": "2H", "quadrupole_coupling_size_MHz": 0.2, "highest_NQR_line_MHz": 0.153}, "H15": {"Vzz_1e21_V_per_m2": 2.87, "asymmetry": 0.03, "isotope": "2H", "quadrupole_coupling_size_MHz": 0.199, "highest_NQR_line_MHz": 0.15}, "H16": {"Vzz_1e21_V_per_m2": 2.81, "asymmetry": 0.04, "isotope": "2H", "quadrupole_coupling_size_MHz": 0.194, "highest_NQR_line_MHz": 0.148}, "Cu1": {"Vzz_1e21_V_per_m2": -6.32, "asymmetry": 0.39, "Vzz_axis": "at 89° to its shortest bond (to N)", "isotope": "63Cu", "quadrupole_coupling_size_MHz": 33.6, "highest_NQR_line_MHz": 17.2}, "Cu2": {"Vzz_1e21_V_per_m2": -5.94, "asymmetry": 0.43, "Vzz_axis": "at 87° to its shortest bond (to O)", "isotope": "63Cu", "quadrupole_coupling_size_MHz": 31.6, "highest_NQR_line_MHz": 16.3}, "C1": {"Vzz_1e21_V_per_m2": -2.25, "asymmetry": 0.74}, "C2": {"Vzz_1e21_V_per_m2": 4.01, "asymmetry": 0.43}, "C3": {"Vzz_1e21_V_per_m2": -2.52, "asymmetry": 0.74}, "C4": {"Vzz_1e21_V_per_m2": -3.29, "asymmetry": 0.31}, "C5": {"Vzz_1e21_V_per_m2": 0.84, "asymmetry": 0.31}, "C6": {"Vzz_1e21_V_per_m2": 3.01, "asymmetry": 0.05}, "C7": {"Vzz_1e21_V_per_m2": 3.05, "asymmetry": 0.13}, "C8": {"Vzz_1e21_V_per_m2": -2.25, "asymmetry": 0.78}, "C9": {"Vzz_1e21_V_per_m2": 3.97, "asymmetry": 0.42}, "C10": {"Vzz_1e21_V_per_m2": -2.55, "asymmetry": 0.77}, "C11": {"Vzz_1e21_V_per_m2": -3.28, "asymmetry": 0.28}, "C12": {"Vzz_1e21_V_per_m2": 0.82, "asymmetry": 0.21}, "C13": {"Vzz_1e21_V_per_m2": 2.97, "asymmetry": 0.06}, "C14": {"Vzz_1e21_V_per_m2": 3.07, "asymmetry": 0.12}, "O1": {"Vzz_1e21_V_per_m2": 9.54, "asymmetry": 0.69, "isotope": "17O", "quadrupole_coupling_size_MHz": 5.91, "highest_NQR_line_MHz": 1.65}, "O2": {"Vzz_1e21_V_per_m2": -11.5, "asymmetry": 0.65, "isotope": "17O", "quadrupole_coupling_size_MHz": 7.1, "highest_NQR_line_MHz": 1.99}, "O3": {"Vzz_1e21_V_per_m2": 9.38, "asymmetry": 0.74, "isotope": "17O", "quadrupole_coupling_size_MHz": 5.81, "highest_NQR_line_MHz": 1.6}, "O4": {"Vzz_1e21_V_per_m2": 14.4, "asymmetry": 0.51, "isotope": "17O", "quadrupole_coupling_size_MHz": 8.93, "highest_NQR_line_MHz": 2.56}, "O5": {"Vzz_1e21_V_per_m2": -11.5, "asymmetry": 0.66, "isotope": "17O", "quadrupole_coupling_size_MHz": 7.13, "highest_NQR_line_MHz": 2.0}, "O6": {"Vzz_1e21_V_per_m2": 14.6, "asymmetry": 0.59, "isotope": "17O", "quadrupole_coupling_size_MHz": 9.02, "highest_NQR_line_MHz": 2.56}}}, "structure": {"cell": {"a": 8.676, "b": 10, "c": 9.971, "alpha": 115.14, "beta": 100.08, "gamma": 100.72}, "sites": [["N", "2i", 0.104, 0.1518, 0.9414], ["N", "2i", 0.2248, 0.4952, 0.5754], ["H", "2i", 0.0405, 0.3257, 0.1069], ["H", "2i", 0.14, 0.8399, 0.2943], ["H", "2i", 0.1369, 0.5741, 0.1543], ["H", "2i", 0.1303, 0.9468, 0.4865], ["H", "2i", 0.1704, -0.0117, 0.7688], ["H", "2i", 0.1679, 0.265, 0.4141], ["H", "2i", 0.3084, 0.8915, 0.4534], ["H", "2i", 0.3103, 0.18, 0.6962], ["H", "2i", 0.3162, 0.4566, 0.8421], ["H", "2i", 0.2975, 0.7234, 0.744], ["H", "2i", 0.3742, 0.1486, 0.3845], ["H", "2i", 0.341, 0.5243, 0.2871], ["H", "2i", 0.3895, 0.8002, 0.1267], ["H", "2i", 0.4168, 0.28, 0.1586], ["H", "2i", 0.481, 0.8941, 0.0337], ["H", "2i", 0.5184, 0.994, 0.2384], ["Cu", "1a", 0, 0, 0], ["Cu", "1g", 0, 0.5, 0.5], ["C", "2i", 0.1036, 0.2987, 0.0185], ["C", "2i", 0.1107, 0.7077, 0.4155], ["C", "2i", 0.1757, 0.1092, 0.8274], ["C", "2i", 0.1806, 0.413, 0.9864], ["C", "2i", 0.1747, 0.8559, 0.4117], ["C", "2i", 0.2523, 0.2164, 0.7882], ["C", "2i", 0.2561, 0.3695, 0.8683], ["C", "2i", 0.2633, 0.3633, 0.5079], ["C", "2i", 0.2785, 0.965, 0.1078], ["C", "2i", 0.3368, 0.6209, 0.6936], ["C", "2i", 0.4193, 0.3514, 0.5556], ["C", "2i", 0.4275, 0.9118, 0.1287], ["C", "2i", 0.4938, 0.6169, 0.7469], ["C", "2i", 0.4634, 0.5179, 0.3226], ["O", "2i", 0.0875, 0.7161, 0.5412], ["O", "2i", 0.0833, 0.5798, 0.2981], ["O", "2i", 0.1829, 0.906, 0.9719], ["O", "2i", 0.1847, 0.5605, 0.0653], ["O", "2i", 0.2484, 0.0631, 0.2226], ["O", "2i", 0.4575, 0.2192, 0.4891]], "relaxed_in": "r²SCAN+rVV10", "starting_structure": "a measured one from the Crystallography Open Database"}, "ground_state": {"method": "r²SCAN+rVV10", "program": "dft", "energy_above_hull_meV_per_atom": 190, "magnetic_order": "ferromagnetic", "kind_of_order_is_decided_in_this_method": false}, "notes_on_the_results": {"notes": ["By Löwdin's projections, Cu1's d orbitals hold 9.33 electrons, and dxy + dx²−y² − (dxz + dyz)/2 − dz² is −0.55, with z along the axis of Vzz; Cu2's d orbitals hold 9.33 electrons, and dxy + dx²−y² − (dxz + dyz)/2 − dz² is −0.55, with z along the axis of Vzz. These counts move charge from anions to cations, so they compare only between sites with like neighbours, and to about 0.03 electron. A positive imbalance makes Vzz more positive, but uneven p orbitals, which aren't counted, often outweigh it.", "The remaining notes are on the crystal's structure and ground state.", "Its volume ends 8% smaller than in the measured structure from which it began. The calculation leaves out thermal and zero-point expansion.", "The magnetic order is undecided, since the lowest states are too close to rank with confidence."]}, "run_times": {"this_property": ["r²SCAN+rVV10 single point with electric field gradients (78 atoms, 64 k-points, spin-polarised): 3.0 min on 16 vCPUs (Intel Xeon).", "r²SCAN+rVV10 single point (78 atoms, 64 k-points, spin-polarised): 5.4 min on 16 vCPUs (Intel Xeon).", "Together these used 2.2 vCPU-hours."]}}